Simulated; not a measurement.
{"formula": "CaSO4", "space_group": "P6_422", "property": "Seebeck coefficient against doping and temperature", "of": {"carriers": "electrons"}, "method": {"name": "Boltzmann equation at a constant relaxation time, on r²SCAN's bands with spin–orbit coupling", "program": "The DFT code and BoltzTraP2 26.3.1", "known_error": "In our only tests with gaps over 1 eV in r²SCAN, on three oxides and TiCoSb, whose gaps reach 2.2 eV, it fell short of all 14 measured coefficients, typically by a third."}, "notes": ["BoltzTraP2 interpolated the bands from 37 k-points that symmetry leaves distinct, and misses further points near the edges by about 2 meV.", "Each mass is that of one parabolic band with as many electrons and the same conductivity or Seebeck coefficient.", "The values without an axis are for grains of all orientations side by side.", "While one sign of carrier conducts, the coefficient depends on how the relaxation time changes with energy, and not on its length. The second set of values has scattering in proportion to the density of states, which in doped crystals missed measurements by more, nearly always falling short, and sometimes had the wrong sign.", "The highest power factor is sought among the dopings of 10¹⁷ to 10²¹ per cm³ that give the coefficient the carriers' own sign, and leave the Fermi level within 0.5 eV of the gap.", "Doping only moves the Fermi level in the static crystal's bands, which is crude at 10²¹ per cm³. Phonon drag and polarons are left out, and whether the crystal can be so doped or so heated isn't calculated.", "The remaining notes are on the crystal's structure and ground state.", "A real form can lie above another if it is made at high pressure or temperature. DFT can also misrank two forms, as r²SCAN puts rutile above anatase, and hcp Co above bcc.", "The gap in r²SCAN is typically 20 to 30% too narrow, by our tests."], "structure": {"cell": {"a": 6.987, "c": 6.28}, "sites": [["Ca", "3c", 0.5, 0, 0], ["S", "3d", 0.5, 0, 0.5], ["O", "12k", 0.1363, 0.4472, 0.6917]], "relaxed_in": "r²SCAN", "starting_structure": "a measured one from the Crystallography Open Database"}, "values": {"net_doping_per_cm3": [1e+18, 1e+19, 1e+20, 1e+21], "seebeck_coefficient_microvolt_per_K": {"300 K": [-437, -244, -87, -21], "600 K": [-528, -332, -150, -42], "900 K": [-582, -384, -196, -60]}, "seebeck_coefficient_with_scattering_by_density_of_states_microvolt_per_K": {"300 K": [-386, -198, -58, -6], "600 K": [-478, -282, -109, -13], "900 K": [-529, -332, -147, -20]}, "seebeck_coefficient_by_axis_microvolt_per_K": {"a": {"300 K": [-437, -244, -87, -20], "600 K": [-528, -331, -150, -40], "900 K": [-581, -384, -195, -56]}, "c": {"300 K": [-437, -244, -88, -23], "600 K": [-529, -332, -151, -45], "900 K": [-582, -385, -196, -66]}}, "conductivity_over_relaxation_time_1e18_per_ohm_m_s": {"300 K": [0.042, 0.42, 4.1, 31], "600 K": [0.041, 0.41, 4.0, 31], "900 K": [0.039, 0.39, 3.8, 30]}, "conductivity_over_relaxation_time_by_axis_1e18_per_ohm_m_s": {"a": {"300 K": [0.042, 0.42, 4.0, 31], "600 K": [0.04, 0.4, 3.9, 30], "900 K": [0.039, 0.39, 3.8, 29]}, "c": {"300 K": [0.043, 0.43, 4.2, 32], "600 K": [0.042, 0.42, 4.0, 32], "900 K": [0.04, 0.4, 3.9, 32]}}, "fermi_level_above_the_conduction_band_bottom_eV": {"300 K": [-0.07, 0.0, 0.11, 0.48], "600 K": [-0.19, -0.06, 0.09, 0.48], "900 K": [-0.33, -0.15, 0.06, 0.47]}, "conductivity_mass_in_electron_masses": {"300 K": [0.66, 0.67, 0.69, 0.9], "600 K": [0.69, 0.69, 0.71, 0.91], "900 K": [0.72, 0.72, 0.74, 0.94]}, "seebeck_mass_in_electron_masses": {"300 K": [0.65, 0.65, 0.66, 0.7], "600 K": [0.65, 0.66, 0.66, 0.7], "900 K": [0.66, 0.66, 0.66, 0.68]}, "highest_power_factor_over_relaxation_time_1e10_W_per_m_K2_s": {"300 K": 3.3, "600 K": 9.0, "900 K": 16}, "doping_at_that_power_factor_per_cm3": {"300 K": 5e+19, "600 K": 1e+20, "900 K": 2e+20}, "seebeck_coefficient_at_that_power_factor_microvolt_per_K": {"300 K": -131, "600 K": -138, "900 K": -141}, "gap_of_these_bands_eV": 6.54}, "ground_state": {"method": "r²SCAN", "program": "dft", "energy_above_hull_meV_per_atom": 13, "magnetic_order": "none"}, "notes_on_the_results": {"notes": ["The bands have a gap of 6.54 eV, against a gap of 6.54 eV without spin–orbit coupling.", "Within 0.3 eV of their bottom, the conduction bands have minima at Γ (one valley).", "The remaining notes are on the crystal's structure and ground state.", "The crystal's relaxation began in space group C222 with 18 atoms in the primitive cell, and ended within 0.03 Å of the higher symmetry of space group P6_422.", "The crystal lies 13 meV per atom above another structure of this formula, a measured one (COD 9017811) in space group Cmcm."]}, "run_times": {"this_property": ["r²SCAN+SOC single point with band energies, 2 runs (18 atoms, 4×4×4 k-mesh): 19 s (bands at 24 k-points) and 30 s (bands at 37 k-points) on 16 vCPUs (AMD EPYC).", "BoltzTraP2, band interpolation and Boltzmann transport (18 atoms, 24 bands, 37 irreducible k-points): 6 s on 4 vCPUs (AMD EPYC).", "BoltzTraP2, band interpolation and search for valleys (18 atoms, 24 bands, 37 irreducible k-points): 2 s on 4 vCPUs (AMD EPYC).", "Together these used 14 vCPU-minutes."]}}